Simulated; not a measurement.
{"material": "amorphous SiO₂/largely crystalline HfO₂ with an oxide layer of 75% Mo and 25% La", "family": "dipole layers between amorphous silica and largely crystalline hafnia", "design": {"dopant": "Mo", "codopant": "La", "share": 25}, "added_cations_1e14_per_cm2": {"La": 1.81, "Mo": 5.44}, "method": "Learned potentials made this structure. NEP89 quenched the two films, and PET-MAD relaxed them, and then, with every mass set to 25 u, melted the middle of the stack at 5000 K, held it at 3200 K for 4.5 ps, cooled it to 1400 K in 9 ps and then to 100 K, and relaxed it. r²SCAN at 500 eV (PAW, Γ point, dipole correction) then relaxed it for up to 12 steps, towards 0.12 eV/Å. Atoms tagged 0 stayed where the potentials put them, and those tagged 2 moved as one body. The undoped stacks' and crystalline oxides' values were calculated beforehand in the DFT code, with the same PAW files. A threshold shift is the vacuum step of a blank, which is the same stack with a layer of HfO₂, less this stack's.", "check_against_measurements": "This method missed its check: for six elements, differences between mean shifts were 0.32 V off, where 0.25 was allowed and predicting no change gives 0.44. That supports a large change's direction, and not its size. The other quantities are unchecked. No measured shift was compared for Mo.", "limits": "There is no silicon channel, gate metal or fixed charge, and the layer was put at the interface by hand. The potentials have no explicit long-range electrostatics. PET-MAD's energies favour large dipoles more than r²SCAN's do, so it probably exaggerates differences between layers. The slab's free faces can set its gap. The melt's height is fixed by an assumed volume for each oxide, which the added thickness mostly repeats.", "note": "This is one small glass. Its step scatters from glass to glass by 0.6 to 1.2 V, depending on the layer, so only the mean of many is a prediction. A state's shares are as the DFT code divides it among the atoms, and another division would give other shares.", "zero_of_the_shifts": "The blank only adds HfO₂ to HfO₂, which should shift nothing, yet its vacuum step lies 0.26 ± 0.05 V from that of the stack with no layer, for an unknown cause. So the zero of these shifts is unsure by about that much, and those from the blank were mostly more negative than the measured ones.", "threshold_shift_of_all_cells_V": {"mean": -0.326, "standard_error": 0.084, "cells": 125, "mean_from_the_stack_with_no_layer": -0.053}, "r2SCAN": {"vacuum_step_hafnia_less_silica_eV": -1.449, "slab_gap_eV": 2.271, "highest_filled_state_shares": {"O": 0.92, "Si": 0.0, "Hf": 0.03, "La": 0.03, "Mo": 0.01}, "lowest_empty_state_shares": {"O": 0.37, "Si": 0.0, "Hf": 0.05, "La": 0.0, "Mo": 0.58}, "threshold_shift_V": -0.253, "largest_force_left_eV_per_angstrom": 0.106, "dopants": {"La": {"effective_coordination_number": 5.13, "oxygen_bond_angstrom": 2.385, "share_of_its_oxygens_on_Si": 0.17, "share_of_its_oxygens_on_Hf": 0.17}, "Mo": {"effective_coordination_number": 4.02, "oxygen_bond_angstrom": 1.787, "share_of_its_oxygens_on_Si": 0.08, "share_of_its_oxygens_on_Hf": 0.46}}, "Si_O_Si_bridges": 46, "oxygens_on_one_Si": 4, "O_O_bonds": 0}, "structure_from_the_learned_potentials": {"cell_angstrom": [10.5, 10.5, 30.0], "elements": "O O O O O Si Si Si Si O Si Si O O O O O O O O Si Si O O Si Si O O O O Si O O Si Si O O Si O O Si Si Si Si O Si O O O O O O Si Si O O O Si O O O O O Si O O O O O Si O O Hf O Hf Hf Hf Hf O O O O O O O O O O O Hf O O O O O O O O O O O O O O Hf Hf Hf O O O O O Hf Hf Hf O O O O O Hf Hf Hf Hf Hf Hf O Hf O Hf Hf O O O O O Hf Hf O O Hf O O O O O O O O La Mo O Mo O O Mo O La O Mo O O Mo O Mo O O O O O O O O", "tags": "01101001111001001110010101100011110000111111101110000111000000000011100122111121112121122122212112121221121221212121121212212222112211112122211211111111111111111111111111111", "positions_angstrom": [[1.5, 6.109, 8.434], [0.392, 1.89, 11.462], [9.956, 9.983, 11.874], [9.453, 1.032, 5.107], [0.678, 9.325, 14.089], [4.208, 8.184, 6.112], [9.647, 2.476, 5.902], [9.163, 6.039, 13.117], [0.253, 8.751, 12.59], [3.524, 9.543, 10.329], [7.491, 4.146, 9.413], [3.072, 6.487, 8.301], [7.533, 4.379, 7.803], [10.159, 5.123, 12.198], [8.498, 3.562, 5.488], [2.8, 2.696, 7.426], [2.228, 1.673, 9.692], [1.098, 4.099, 10.307], [6.114, 7.498, 11.819], [9.347, 2.106, 7.465], [7.524, 4.675, 6.217], [10.211, 4.908, 10.599], [7.769, 8.031, 7.546], [3.12, 8.94, 16.413], [6.704, 9.218, 7.576], [0.35, 7.154, 8.744], [7.665, 5.633, 12.626], [3.265, 4.152, 5.342], [8.193, 6.123, 5.832], [9.105, 8.671, 5.306], [1.705, 2.692, 10.848], [5.016, 5.021, 12.16], [9.342, 0.6, 9.589], [6.66, 1.765, 11.08], [9.963, 10.041, 5.618], [0.976, 9.902, 5.099], [5.645, 8.907, 6.391], [2.952, 1.328, 8.291], [5.864, 0.358, 10.801], [4.255, 3.344, 14.092], [6.34, 5.925, 11.689], [2.424, 8.33, 10.367], [9.618, 0.9, 11.163], [4.469, 3.525, 12.471], [10.017, 6.389, 9.907], [2.338, 2.895, 5.87], [8.141, 1.409, 11.705], [3.283, 7.003, 9.877], [6.693, 5.331, 10.18], [3.351, 7.867, 7.465], [0.69, 3.065, 5.737], [9.98, 10.101, 7.241], [4.397, 5.188, 5.98], [4.894, 10.159, 9.685], [5.833, 9.083, 8.94], [5.696, 2.524, 12.12], [5.934, 4.643, 5.777], [2.359, 10.478, 5.714], [3.961, 5.355, 7.548], [3.424, 9.337, 5.292], [2.252, 0.192, 7.346], [2.692, 1.472, 5.119], [4.458, 0.77, 8.554], [8.807, 7.499, 6.439], [10.143, 7.243, 7.302], [4.354, 6.725, 5.365], [1.12, 8.47, 9.339], [8.995, 4.018, 10.011], [6.82, 2.683, 9.744], [9.003, 0.622, 8.022], [7.481, 0.161, 7.592], [1.638, 8.328, 11.816], [3.928, 5.007, 24.472], [5.078, 3.256, 24.897], [8.246, 8.432, 20.755], [5.488, 10.143, 19.546], [0.342, 7.041, 19.041], [0.108, 10.377, 19.687], [10.327, 3.266, 24.901], [1.458, 10.337, 21.25], [5.394, 2.674, 17.163], [1.583, 3.169, 21.191], [2.635, 3.264, 24.848], [2.013, 6.746, 14.574], [5.398, 5.008, 23.083], [9.513, 3.771, 20.479], [6.748, 6.727, 21.226], [5.397, 8.509, 23.081], [10.324, 10.265, 24.896], [5.509, 6.79, 19.476], [7.882, 10.263, 24.846], [7.924, 8.513, 22.889], [5.398, 1.511, 23.078], [1.41, 6.861, 17.481], [2.633, 10.261, 24.844], [4.019, 6.717, 21.026], [1.496, 6.925, 20.902], [2.677, 1.516, 22.889], [10.449, 3.408, 17.729], [2.675, 8.515, 22.884], [9.496, 1.584, 19.471], [5.075, 10.26, 24.893], [5.072, 6.758, 24.896], [7.332, 4.667, 16.175], [5.491, 3.392, 19.089], [1.263, 10.266, 23.37], [2.914, 1.434, 20.751], [7.926, 5.012, 22.891], [10.323, 6.762, 24.897], [10.114, 1.387, 14.721], [7.881, 6.766, 24.847], [2.898, 1.281, 16.104], [6.516, 3.26, 23.371], [7.928, 1.454, 20.8], [1.266, 3.266, 23.373], [4.252, 5.122, 19.097], [6.802, 4.898, 19.256], [7.927, 1.515, 22.89], [1.457, 1.572, 19.18], [7.885, 3.263, 24.848], [2.942, 8.494, 20.75], [3.925, 8.509, 24.469], [9.176, 8.512, 24.474], [8.003, 5.06, 20.83], [6.512, 6.759, 23.372], [9.179, 5.012, 24.475], [2.631, 6.764, 24.84], [3.931, 1.509, 24.472], [1.249, 4.861, 19.351], [2.886, 5.01, 20.647], [6.514, 10.261, 23.371], [0.147, 8.515, 23.084], [4.072, 10.233, 21.116], [6.919, 3.244, 21.265], [6.146, 0.723, 14.857], [9.245, 6.61, 20.506], [9.179, 1.515, 24.476], [2.553, 10.359, 17.574], [0.149, 1.518, 23.085], [2.676, 5.01, 22.887], [1.261, 6.764, 23.368], [6.409, 6.82, 17.602], [4.296, 8.439, 19.188], [0.147, 5.014, 23.082], [4.39, 8.409, 13.943], [0.515, 10.404, 17.067], [1.731, 9.09, 19.093], [9.591, 7.616, 12.753], [9.279, 6.358, 17.485], [6.621, 8.913, 13.539], [7.678, 6.294, 16.471], [7.231, 7.349, 15.066], [3.012, 2.959, 15.429], [3.783, 0.781, 18.893], [9.643, 8.699, 19.171], [6.364, 1.174, 16.538], [2.906, 4.1, 16.705], [0.648, 5.322, 16.048], [5.758, 10.247, 17.439], [3.441, 7.58, 15.2], [8.657, 9.642, 15.252], [9.394, 5.801, 14.675], [10.222, 10.341, 15.36], [6.806, 8.545, 19.442], [0.335, 3.167, 19.379], [8.027, 1.36, 16.856], [6.746, 10.313, 21.25], [4.07, 3.115, 20.556], [3.033, 3.064, 11.768], [6.467, 1.539, 19.378], [9.222, 10.23, 21.131], [1.532, 3.289, 14.638], [4.409, 6.39, 15.899]]}, "structure_after_r2SCAN": {"cell_angstrom": [10.5, 10.5, 30.0], "elements": "O O O O O Si Si Si Si O Si Si O O O O O O O O Si Si O O Si Si O O O O Si O O Si Si O O Si O O Si Si Si Si O Si O O O O O O Si Si O O O Si O O O O O Si O O O O O Si O O Hf O Hf Hf Hf Hf O O O O O O O O O O O Hf O O O O O O O O O O O O O O Hf Hf Hf O O O O O Hf Hf Hf O O O O O Hf Hf Hf Hf Hf Hf O Hf O Hf Hf O O O O O Hf Hf O O Hf O O O O O O O O La Mo O Mo O O Mo O La O Mo O O Mo O Mo O O O O O O O O", "tags": "01101001111001001110010101100011110000111111101110000111000000000011100122111121112121122122212112121221121221212121121212212222112211112122211211111111111111111111111111111", "positions_angstrom": [[1.5, 6.109, 8.434], [0.345, 1.866, 11.455], [9.909, 9.942, 11.768], [9.453, 1.032, 5.107], [0.463, 9.246, 13.992], [4.208, 8.184, 6.112], [9.647, 2.476, 5.902], [8.991, 6.028, 12.914], [0.148, 8.682, 12.465], [3.494, 9.527, 10.315], [7.407, 4.053, 9.375], [3.072, 6.487, 8.301], [7.533, 4.379, 7.803], [10.058, 5.048, 12.158], [8.498, 3.562, 5.488], [2.8, 2.696, 7.426], [2.174, 1.629, 9.667], [1.022, 4.048, 10.251], [5.902, 7.421, 11.527], [9.347, 2.106, 7.465], [7.524, 4.675, 6.217], [10.141, 4.851, 10.555], [7.769, 8.031, 7.546], [2.731, 8.559, 16.01], [6.704, 9.218, 7.576], [0.333, 7.13, 8.741], [7.537, 5.618, 12.351], [3.265, 4.152, 5.342], [8.193, 6.123, 5.832], [9.105, 8.671, 5.306], [1.646, 2.655, 10.812], [4.876, 4.988, 12.13], [9.316, 0.611, 9.578], [6.623, 1.722, 11.048], [9.963, 10.041, 5.618], [0.976, 9.902, 5.099], [5.645, 8.907, 6.391], [2.952, 1.328, 8.291], [5.816, 0.3, 10.829], [4.157, 3.208, 14.03], [6.15, 5.852, 11.511], [2.397, 8.308, 10.351], [9.572, 0.891, 11.148], [4.392, 3.471, 12.432], [9.98, 6.333, 9.866], [2.338, 2.895, 5.87], [8.095, 1.388, 11.69], [3.275, 6.993, 9.874], [6.459, 5.175, 10.045], [3.351, 7.867, 7.465], [0.69, 3.065, 5.737], [9.98, 10.101, 7.241], [4.397, 5.188, 5.98], [4.867, 10.133, 9.668], [5.824, 9.074, 8.932], [5.658, 2.538, 12.033], [5.934, 4.643, 5.777], [2.359, 10.478, 5.714], [3.961, 5.355, 7.548], [3.424, 9.337, 5.292], [2.252, 0.192, 7.346], [2.692, 1.472, 5.119], [4.458, 0.77, 8.554], [8.807, 7.499, 6.439], [10.143, 7.243, 7.302], [4.354, 6.725, 5.365], [1.097, 8.453, 9.323], [8.89, 3.985, 10.019], [6.798, 2.555, 9.66], [9.003, 0.622, 8.022], [7.481, 0.161, 7.592], [1.583, 8.299, 11.78], [3.388, 4.675, 23.919], [4.538, 2.924, 24.343], [7.765, 8.086, 20.223], [5.021, 9.812, 19.034], [-0.161, 6.617, 18.524], [-0.385, 10.0, 19.106], [9.788, 2.933, 24.347], [0.94, 10.007, 20.705], [4.882, 2.388, 16.707], [1.026, 2.811, 20.654], [2.096, 2.931, 24.294], [1.538, 6.443, 14.146], [4.858, 4.675, 22.53], [8.89, 3.224, 20.079], [6.23, 6.374, 20.668], [4.857, 8.177, 22.527], [9.784, 9.932, 24.342], [5.023, 6.457, 18.912], [7.342, 9.931, 24.293], [7.384, 8.18, 22.336], [4.859, 1.178, 22.524], [1.045, 6.412, 17.057], [2.093, 9.928, 24.29], [3.511, 6.398, 20.489], [1.001, 6.582, 20.424], [2.137, 1.183, 22.335], [9.958, 3.085, 17.285], [2.135, 8.182, 22.33], [9.006, 1.195, 18.864], [4.535, 9.927, 24.34], [4.533, 6.425, 24.342], [6.937, 4.417, 15.549], [5.005, 3.063, 18.708], [0.723, 9.933, 22.817], [2.405, 1.083, 20.234], [7.386, 4.679, 22.338], [9.784, 6.429, 24.343], [9.818, 1.341, 14.41], [7.341, 6.434, 24.293], [2.535, 0.909, 15.629], [5.976, 2.927, 22.818], [7.473, 1.158, 20.239], [0.726, 2.934, 22.819], [3.771, 4.781, 18.625], [6.334, 4.543, 18.709], [7.388, 1.182, 22.336], [0.972, 1.257, 18.668], [7.345, 2.931, 24.294], [2.447, 8.159, 20.217], [3.386, 8.176, 23.916], [8.636, 8.18, 23.921], [7.512, 4.711, 20.286], [5.972, 6.427, 22.818], [8.639, 4.679, 23.922], [2.092, 6.432, 24.286], [3.391, 1.177, 23.918], [0.612, 4.529, 18.956], [2.356, 4.712, 20.128], [5.974, 9.928, 22.817], [-0.393, 8.182, 22.531], [3.573, 9.894, 20.598], [6.286, 2.911, 20.687], [5.67, 0.559, 14.444], [8.754, 6.244, 20.052], [8.64, 1.182, 23.922], [2.124, 10.006, 17.095], [-0.391, 1.186, 22.531], [2.137, 4.677, 22.333], [0.721, 6.431, 22.814], [6.022, 6.463, 17.107], [3.833, 8.124, 18.665], [-0.393, 4.681, 22.529], [4.01, 7.96, 13.602], [0.022, 10.16, 16.742], [1.27, 8.745, 18.571], [9.486, 7.555, 12.537], [8.864, 5.916, 17.14], [6.158, 8.816, 13.27], [7.332, 5.999, 15.979], [6.859, 7.183, 14.697], [2.822, 2.654, 15.228], [3.319, 0.465, 18.394], [9.167, 8.306, 18.66], [5.931, 0.924, 16.136], [2.417, 3.61, 16.597], [0.311, 4.872, 15.631], [5.337, 9.926, 16.921], [2.998, 7.171, 14.825], [8.261, 9.565, 14.652], [9.052, 5.802, 14.494], [9.787, 10.273, 15.022], [6.338, 8.227, 18.917], [-0.197, 2.765, 18.932], [7.619, 1.084, 16.365], [6.239, 10.026, 20.712], [3.516, 2.789, 20.09], [2.98, 3.021, 11.698], [6.044, 1.2, 18.788], [8.705, 9.903, 20.553], [1.476, 3.072, 14.243], [3.873, 5.906, 15.536]]}, "run_times": ["melt and quench of 2 cells with the learned potential PET-MAD, 64 runs (173 atoms): 2,351 to 5,609 s each on 4 vCPUs (AMD EPYC, Intel Xeon).", "r²SCAN relaxation, 127 runs (173 atoms): 161 to 933 s each on 16 vCPUs (AMD EPYC, Intel Xeon).", "HSE06 single point, 4 runs (173 atoms): 524 to 1,061 s each on 16 vCPUs (AMD EPYC, Intel Xeon)."]}